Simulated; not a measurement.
{"formula": "RbTlUBr6", "space_group": "P-31c", "property": "refractive index and optical absorption", "method": {"name": "r²SCAN+U by independent particles, moved to HSE06's gap, without excitons, local fields, phonons or spin–orbit coupling", "program": "dft", "known_error": "We have no test on magnets, and in our tests on 54 other crystals with direct gaps over 1.2 eV, it missed the refractive index measured below the gap by 3% on average."}, "notes": ["In a magnet one shift for all transitions is crude, and those within an ion's own shell, which colour many such crystals, are missing. With Tl and uranium, spin–orbit coupling could lower the edge by anything from almost nothing to about 1.2 eV, and no value from this spectrum is corrected for that. If p, d or f levels of Tl and uranium form a band edge, spin–orbit coupling mixes them, which can brighten a weak or forbidden transition, though not one that parity forbids, and can shrink the spread between polarisations. r²SCAN+U misplaces the f levels of uranium, so the transitions from or to them are unreliable.", "Spin–orbit coupling, which is left out, splits a partly filled f shell, and may change the gap and this spectrum markedly.", "The onsets share the error of HSE06's gap. We have no test on such magnets, and in our tests on four magnetic dioxides of actinides HSE06 missed the measured gap by 0.3 eV on average.", "The remaining notes are on the crystal's structure and ground state.", "The ground state's moments on uranium are the spins alone, without the orbital moments that spin–orbit coupling brings. The real moments on uranium, and their order, may be quite different, or they may vanish.", "In our tests on UO₂, CeO₂ and CeF₃, the gap in r²SCAN+U was about 1 to 3 eV too narrow (against the measured gaps in Chen and Kaltsoyannis, J. Phys. Chem. C 126, 11426, 2022; Lukens et al., Chemical Science, 2023; and Itoh et al., Journal of Luminescence, 2009).", "With spin–orbit coupling a gap in r²SCAN+U is usually too narrow, so it needn't be nearer the real one than the gap without.", "r²SCAN+U can choose the wrong magnetic order, or give one to a crystal that really has none."], "caution": "Some of these results are doubtful; see the notes after them.", "structure": {"cell": {"a": 8.11, "c": 13.522}, "sites": [["Rb", "2b", 0, 0, 0], ["Tl", "2c", "1/3", "2/3", 0.25], ["U", "2d", "2/3", "1/3", 0.25], ["Br", "12i", 0.0484, 0.3905, 0.6299]], "relaxed_in": "r²SCAN+U (U = 1 eV on uranium)", "starting_structure": "a calculated one from the Alexandria database"}, "values": {"refractive_index_at_long_wavelengths": 1.75, "electronic_permittivity": 3.07, "refractive_index_at_589_nm": 1.8, "refractive_index_at_589_nm_by_polarisation": {"across c": 1.81, "along c": 1.76}, "birefringence_at_long_wavelengths": 0.042, "birefringence_at_589_nm": 0.048, "abbe_number": 23, "onset_of_direct_absorption_at_1_per_μm_eV": 3.71, "onset_above_band_gap_eV": 0.75, "onset_of_direct_absorption_at_10_per_μm_eV": 4.59, "direct_absorption_at_589_nm_per_μm": 0, "efficiency_of_an_ideal_solar_cell_0.5_μm_thick_by_direct_absorption_percent": 1.3}, "ground_state": {"method": "r²SCAN+U", "program": "dft", "energy_above_hull_meV_per_atom": 29, "magnetic_order": "ferromagnetic", "kind_of_order_is_decided_in_this_method": false}, "notes_on_the_results": {"notes": ["Every transition is moved up by 1.26 eV, which makes the least direct gap 2.98 eV, as in HSE06. The band gap in HSE06 is 2.96 eV, and without phonons nothing is absorbed between the two.", "The transition across r²SCAN+U's least direct gap, at Γ, is forbidden or nearly so: its Kane energy 2|p|²/m is under 0.01 eV. The first transition at that point whose mean Kane energy is 1 eV or more lies 2.42 eV higher.", "Direct absorption that is under 1 per μm, but can still matter in a thick piece, begins at the least direct gap of 2.98 eV.", "Some polarisation reaches 1 per μm at 3.04 eV, but from 3.09 to 3.68 eV none does, and only at 3.93 eV do they all. By axis, it is first reached at 3.04 eV across c and 3.93 eV along c. In between, the strongest absorption falls back to 0.00 per μm, at 3.42 eV.", "Up to 10 eV, the mean ε₂, smoothed by 0.1 eV, has 5 peaks, of which the lowest in energy and the most prominent are 0.54 at 4.1 eV, 2.1 at 5.5 eV, 2.1 at 6.1 eV and 5.3 at 7.3 eV.", "Sunlight (AM1.5G) offers 2.1 mA/cm² above the band gap of 2.96 eV, of which a film 500 nm thick on a mirror, with no reflection at its front, absorbs 0.5. With only the radiative loss of a perfect absorber with that gap, a film's efficiency would be 1.3%.", "A weaker band lies below the main absorption, and the onset at 1 per μm may be either's.", "The remaining notes are on the crystal's structure and ground state.", "The magnetic order is undecided, since the lowest states are too close to rank with confidence. The spins lie 8.1 Å or more apart and hardly couple, so they would be paramagnetic at all but the lowest temperatures."]}, "run_times": {"this_property": ["HSE06 single point with band energies (18 atoms, 12 k-points, bands at 3 k-points, spin-polarised): 6.0 min on 16 vCPUs (Intel Xeon).", "HSE06 single point with band energies (18 atoms, 12 k-points, bands at 3 k-points, spin-polarised): 3.7 min on 32 vCPUs (Intel Xeon).", "PBEsol+U single point, 2 runs (18 atoms, 3 k-points, spin-polarised): 16 to 17 s each on 4 vCPUs (Intel Xeon).", "PBEsol+U search for the lowest filling of the orbitals (18 atoms, 3 k-points, spin-polarised, light settings): 79 s on 4 vCPUs (Intel Xeon).", "r²SCAN+U single point with independent-particle optics, 2 runs (18 atoms, 75 k-points, spin-polarised): 86 s (1 k-point for the optics, 65 empty bands) and 19 min (151 empty bands, k·p interpolation between the k-points) on 16 vCPUs (Intel Xeon).", "Together these used 9.0 vCPU-hours."]}}